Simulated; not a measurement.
{"formula": "Cs4Mg3H10", "space_group": "Cmce", "property": "point defect", "of": {"defect": "Mg vacancy", "site": ["Mg", "8f", 0, 0.1168, 0.8441]}, "method": {"name": "HSE06 supercell at one k-point, with the atoms held where r²SCAN left them after a search in PBEsol, and corrected for its size", "program": "VASP 6.6.1, with our DFT code for the band gap and the permittivities, and pydefect 0.10.1 for the correction"}, "notes": ["VASP then ran HSE06 on six of the defect's structures and on the perfect cell, with the atoms held. Those are the states that were stable in r²SCAN or might become so, and the hybrid hasn't tested any other charge. The valence-band top is the perfect cell's highest level, moved by r²SCAN's step from its k-point to the true top, and the gap of 4.3 eV is HSE06's by our DFT code.", "Only the nearest neighbours are listed, so longer bonds may be left out.", "The remaining notes are on the crystal's structure and ground state.", "The measured crystal that matches it was made under high pressure, and may be only metastable at normal pressure.", "The gap in r²SCAN is typically 20 to 30% too narrow, by our tests."], "caution": "Some of these results are doubtful; see the notes after them.", "structure": {"cell": {"a": 6.236, "b": 14.729, "c": 13.708}, "sites": [["Cs", "8f", 0, 0.0464, 0.3609], ["Cs", "8f", 0, 0.2459, 0.1056], ["Mg", "4a", 0, 0, 0], ["Mg", "8f", 0, 0.1168, 0.8441], ["H", "8e", 0.25, 0.3918, 0.25], ["H", "8f", 0, 0.0235, 0.1416], ["H", "8f", 0, 0.2553, 0.3535], ["H", "16g", 0.2056, 0.0945, 0.9603]], "relaxed_in": "r²SCAN", "starting_structure": "a measured one, of the deuterated compound, from the Crystallography Open Database"}, "values": {"host_band_gap_eV": 4.27, "stable_charges": [2, 0, -2], "transition_levels": [{"charges": "+2/0", "above_valence_band_eV": 1.95, "below_conduction_band_eV": 2.32}, {"charges": "0/-2", "above_valence_band_eV": 3.02, "below_conduction_band_eV": 1.25}]}, "ground_state": {"method": "r²SCAN", "program": "our DFT code", "energy_above_hull_meV_per_atom": 0, "magnetic_order": "none"}, "notes_on_the_results": {"notes": ["Charges from +2 to −2 were calculated, in a supercell of 102 atoms whose images lie 11.9 Å apart. There, at one mean-value k-point, away from Γ, VASP relaxed 35 defect structures with PBEsol, and then, with r²SCAN, the best at each charge that the defect held. A relaxation stops, often at its first step in the second functional, once it is predicted to gain under 4 meV more in the first or 8 meV in the second, and that gain is counted. One that runs out of steps may have up to 50 meV left. The size correction (after Kumagai and Oba) uses a static permittivity of 7.1 to 9.8 by axis. Of two sites it is on the one that is lowest at a charge of −2, by 0.02 eV in PBEsol. Its other charges were started only there, and on another site its levels may differ.", "As the Fermi level rises through the gap, the defect's charge goes from +2 to 0, then −2. (+2/0) lies 1.95 eV above the valence-band top and 2.32 eV below the conduction-band bottom. It takes more than one electron at once (negative U), and there the charge +1 lies 0.80 eV higher. (0/−2) lies 3.02 eV above the valence-band top and 1.25 eV below the conduction-band bottom. It takes more than one electron at once (negative U), and there the charge −1 lies 0.57 eV higher.", "Counting from the valence-band top, the study from r²SCAN's energies, in the same gap, has (+2/0) at 1.94 eV; (0/−2) at 3.01 eV.", "At a charge of −2, its 6 nearest H (at first 1.89 to 2.08 Å away) move about 0.4 Å outwards. At a charge of 0, one H atom nearby moves 2.1 Å, into the empty site, and then has 1 H at 0.77 Å. At a charge of +2, one H atom nearby moves 2.5 Å, into the empty site, and then has 1 H at 0.78 Å, while one other H atom moves 2.4 Å, and 4 atoms have between them formed 2 H–H bonds of 0.78 Å.", "At a charge of +2, HSE06 leaves a force of 0.8 eV/Å, net of any in the perfect cell, on an atom, so that state might gain up to some tenths of an eV by relaxing.", "At a charge of 0 or above, the vacancy's holes can bond the anions around it in many ways. So further starting structures brought those anions together, or moved one towards the empty site. The most promising new structures, if any, were also relaxed in r²SCAN, and count where it finds them clearly lower. A still lower one isn't ruled out. Not every starting structure settled in the search for a distortion that traps a hole at a charge of −2, so a lower state at a charge of −1 may have been missed.", "HSE06 often makes so wide a gap too narrow, by a few tenths of an eV or, in the widest, by over 2 eV, so levels may lie further from one edge or both than is given, and one just inside the true gap may be missed."], "on_the_method": {"known_error": "This sort of defect wasn't checked systematically, but donors' levels deeper than 0.1 eV were 0.3 eV from measured ones on average, and anion vacancies' 0.5 eV."}}, "run_times": {"this_property": ["Our DFT code, r²SCAN single point (34 atoms, 16 k-points): 19 s on 4 vCPUs (Intel Xeon).", "Our DFT code, HSE06 single point with band energies (34 atoms, 12 k-points, bands at 2 k-points): 2.5 min on 16 vCPUs (AMD EPYC).", "Our DFT code, r²SCAN single point with band energies (34 atoms, 40 k-points, bands at 4 k-points): 7 s on 16 vCPUs (AMD EPYC).", "Our DFT code, r²SCAN DFPT Γ-point phonons, permittivity and Born charges with their ground state (34 atoms, 16 k-points, further k-points of its own for the field's response): 74 s on 16 vCPUs (AMD EPYC).", "pydefect, finite-size charge corrections, 61 runs: 2 to 11 s each on 4 vCPUs, summing to 3.7 min.", "Its runs, timed or not, include those on the perfect crystal, and the semilocal search for the defect's structures."]}}